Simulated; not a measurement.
{"formula": "C10H16Li4N2O10", "space_group": "P-1", "property": "large polarons", "method": {"name": "r²SCAN+rVV10, by Fröhlich's model and Feynman's solution of it, from the band masses, the Born charges and the vibrations at Γ, with the response to a field in r²SCAN", "program": "dft", "known_error": "In our tests on six simple semiconductors and halides, the electrons' coupling lay within 20% of the value that follows from measurements in five (listed by Devreese, arXiv:cond-mat/0004497) and was half of it in CuCl (whose measured phonon we took from memory), and holes, edges of d or f bands and compounds of Pb, Bi or Po weren't tested."}, "notes": ["Masses are in electron masses, at the polar phonons' energy from each band edge, and α is the Fröhlich coupling. The model leaves out short-range forces, which can trap a carrier whatever its α.", "Here k is in the reciprocal vectors of the cell that is given.", "The remaining notes are on the crystal's structure and ground state.", "The gap in r²SCAN+rVV10 is typically 20 to 30% too narrow, by our tests."], "caution": "The crystal's structure or ground state is in some doubt; see the notes after the results.", "values": {"electron_frohlich_coupling": 10.7, "electron_polaron_binding_meV": null, "electron_polaron_mass_m_e": null, "hole_frohlich_coupling": null, "hole_polaron_binding_meV": null, "hole_polaron_mass_m_e": null, "mean_longitudinal_polar_phonon_meV": 52}, "structure": {"cell": {"a": 5.383, "b": 8.376, "c": 8.357, "alpha": 90.74, "beta": 92.82, "gamma": 111.86}, "sites": [["Li", "2i", 0.0876, 0.3043, 0.408], ["Li", "2i", 0.1112, 0.9143, 0.3583], ["C", "2i", 0.0388, 0.0968, 0.01], ["C", "2i", 0.0261, 0.4267, 0.736], ["C", "2i", 0.1561, 0.3676, 0.877], ["C", "2i", 0.3362, 0.0141, 0.7065], ["C", "2i", 0.379, 0.1716, 0.8142], ["O", "2i", 0.0522, 0.6709, 0.389], ["O", "2i", 0.0016, 0.5682, 0.7533], ["O", "2i", 0.1125, 0.9443, 0.6292], ["O", "2i", 0.4563, 0.3236, 0.4282], ["O", "2i", 0.4692, 0.0328, 0.3025], ["N", "2i", 0.1322, 0.1875, 0.8618], ["H", "2i", -0.0658, 0.6124, 0.014], ["H", "2i", 0.1346, 0.8744, 0.9577], ["H", "2i", 0.1932, 0.1468, 0.1088], ["H", "2i", 0.3661, 0.4571, 0.8886], ["H", "2i", 0.4866, 0.2817, 0.7425], ["H", "2i", 0.6164, 0.3759, 0.4978], ["H", "2i", 0.4847, 0.2243, 0.3794], ["H", "2i", 0.5146, 0.1733, 0.9178]], "relaxed_in": "r²SCAN+rVV10", "starting_structure": "a measured one from the Crystallography Open Database"}, "ground_state": {"method": "r²SCAN+rVV10", "program": "dft", "energy_above_hull_meV_per_atom": 122, "magnetic_order": "none"}, "notes_on_the_results": {"notes": ["ε∞ is 2.48 and ε₀ is 4.27, and 1/ε∞ − 1/ε₀, as a mean over directions, is 0.170. The longitudinal polar modes that screen most lie between 12 and 199 meV. One mean stands for them only roughly.", "Electrons, at a point near k = (−0.19, 0.58, 0.49): the conductivity mass is 7.8, and α uses ⟨√m⟩² = 13. Summed over the polar modes, α is 10.67, and with a mean phonon of 52 meV the length √(ħ/2mω) is 2.4 Å. The polaron is bound by 784 meV, and its mass is 7500. With the band's anisotropy, the coupling is taken to add to the polaron's mass as α = 15.67 would in a round band. By direction and band, the masses run from about 3.3 to 52 or more, so one mass stands for them only roughly. The polaron's binding and mass count as no value, since so strongly coupled a carrier may well trap itself and hop, which a large polaron's model doesn't describe.", "Holes, at the zone-boundary point k = (0.5, 0, 0): the conductivity mass is 9.4, and α uses ⟨√m⟩² = 12. Summed over the polar modes, α is 10.46, and with a mean phonon of 53 meV the length √(ħ/2mω) is 2.4 Å. The polaron is bound by 764 meV, and its mass is 3800. With the band's anisotropy, the coupling is taken to add to the polaron's mass as α = 12.98 would in a round band. By direction and band, the masses run from about 4.3 to 29 or more, so one mass stands for them only roughly. The polaron's binding and mass are unsure, since so strongly coupled a carrier may well trap itself and hop, which a large polaron's model doesn't describe. None of these numbers for the holes counts as a value, since in r²SCAN+rVV10 another valley at Γ, or a flat stretch of the band, lies within 0.05 eV of their edge, and the model leaves that out.", "The remaining notes are on the crystal's structure and ground state.", "The crystal's relaxation moved far from the starting structure.", "Its volume ends 8% smaller than in the measured structure from which it began."]}, "run_times": {"this_property": ["r²SCAN+rVV10 finite-difference Γ-point phonons with their ground state (42 atoms, 32 k-points): 15 min on 16 vCPUs (Intel Xeon).", "r²SCAN DFPT permittivity and Born charges with their ground state (42 atoms, 32 k-points, further k-points of its own for the field's response): 25 s on 16 vCPUs (Intel Xeon).", "r²SCAN+rVV10 single point with band energies, 5 runs (42 atoms, 32 k-points): from 9 s (bands at 1 k-point) to 38 s (bands at 393 k-points) on 16 vCPUs (Intel Xeon), summing to 92 s.", "Together these used 4.5 vCPU-hours."]}}